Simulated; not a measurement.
{"step": "SiBr* + H* → HBr* + Si*", "face": "C54-TiSi₂(131)", "about": "Part of a network of reactions for the thermal atomic layer deposition of TiSi2 on itself. The slab was cut from the crystal at rev-vdW-DF2's lattice (a = 4.805, b = 8.267, c = 8.541 Å), and is 7.5 Å thick, with its lowest 50% of atoms held and Si and Ti outermost. In rev-vdW-DF2 its surface energy is 10% above that of the lowest face that was tried, (111), at chemical potentials midway between those of the film's equilibria with its two neighbouring solids. In rev-vdW-DF2's tests of this slab with Cl, CO and an adatom, a finer k-mesh than the energies' moved an energy of adsorption by up to 0.01 eV (0.8%), a wider cell (where the site was the same) by 0.008 eV (0.5%), and more held layers by 0.01 eV (0.7%), where the percentages are of those energies' mean size. By rev-vdW-DF2's static energies this ending would take up more Si even at the film's Si-poor limit, so a lone fragment here binds to a face that would probably be partly covered. The film is taken to be this form of the crystal, though it may grow in another, or be amorphous.", "method": "Plane-wave PAW DFT in our DFT code. rev-vdW-DF2 made the structures and vibrations, from starts that learned potentials proposed, and r²SCAN+rVV10, optB88-vdW and RPBE are single points on those structures. optB88-vdW is close kin to rev-vdW-DF2, so their agreement shows little, and RPBE has no dispersion, so it binds large fragments too weakly. A star marks what is adsorbed. Each fragment is alone in its cell on a clean face, where a film that grows is crowded and rough. Energies are electronic, with no zero-point energy unless they say so. The slab is Ti24Si48, with its lowest 36 atoms held, in a cell of 1.11 nm² by 27.5 Å, with a dipole correction. Its k-mesh is 2×2 shifted for structures and 3×3 shifted for energies, which are extrapolated from a Gaussian smearing of 0.2 eV. Each energy had a search for lower electronic states. rev-vdW-DF2's also tested for a magnet, and the other methods have spin only where it found one. Wavenumbers are with the slab held still, so by the reduced mass the stretch of a bond to one of its atoms is too low, by up to about half where that atom is much the lighter. Reactants and products are each at their lowest found, and apart, from runs that aren't among those timed here. Atoms count as bonded within 1.22 times the sum of their covalent radii plus 0.1 Å, and hollows of different stacking aren't told apart.", "search": "The learned potential PET-MAD began 36 scans and 80 guesses with the bonds half made, and refined the lowest. DFT tried 1 of the lowest paths, and a lower one may exist. Moves between sites and conformers are taken to be faster than the step. One calculator jumped between all these structures, which is the likely cause of any warning on its trajectory's energy.", "known_errors": ["Against 15 barriers of small molecules on Ru, Rh, Ir and NiAl, derived from measurements (three are those of functionals that match molecular beams, one of them RPBE), the mean absolute error was 0.41 eV (46% of the mean size) in rev-vdW-DF2, 0.50 (55%) in r²SCAN+rVV10, 0.35 (39%) in optB88-vdW and 0.16 (18%) in RPBE. On average rev-vdW-DF2 put the 7 from the gas 0.56 eV (77%) too low, the 5 splittings on the surface 0.29 eV (31%) too low and the 3 recombinations 0.28 eV (22%) too high. In rev-vdW-DF2, 29 differences between them of over 0.2 eV (0.87 on average) were 58% off, and 86% had the right sign. So rev-vdW-DF2 missed our pass mark (0.2 eV and 25%, with differences under 50% off and 85% right in sign). RPBE met it. Trends between faces are barely tested. No measured case had a halogen, a precursor or a large ligand, or was on Mo or a silicide.", "A random 162 steps were searched again on PET-MAD alone, about three times as hard and from another seed. In rev-vdW-DF2 its top was over 0.1 eV lower (about 14% of a typical barrier) in 24, and that much higher in 11. Only 10 of the lower ones were converged saddles that lead to the products, and those were at most 0.5 eV lower.", "As a test of the program alone, VASP made r²SCAN+rVV10 single points on the same structures for 1099 steps of smaller fragments without spin. Its barriers differed from our DFT code's by a mean 0.004 eV (0.6% of their mean size), and by at most 0.03."], "outcome": "The top is a saddle that was converged on DFT's forces, with a negative curvature along its mode. DFT relaxations from its two sides gave the structures before and after it. Those could stop at 0.05 eV/Å, so either may be a shelf and no true minimum. The saddle's mode hardly changes the reacting Si–Br or Br–H distance, so it's mainly another motion, such as a turn, a slide or an approach to the slab.", "top_above_the_reactants_eV": {"rev-vdW-DF2": 0.34, "r²SCAN+rVV10": 0.22, "optB88-vdW": 0.4, "RPBE": 0.22, "range": "0.18 eV, 61% of their mean size (0.18 eV without RPBE)"}, "reaction_energy_eV": {"rev-vdW-DF2": 0.27, "r²SCAN+rVV10": 0.12, "optB88-vdW": 0.32, "RPBE": 0.08, "range": "0.24 eV, 122% of their mean size (0.20 eV without RPBE)", "signs": "agree"}, "rates": {"about": "By transition-state theory, at kT/h over the highest in free energy of the top and the two sides, with no tunnelling, diffusion or count of equivalent paths. Where two fragments meet, a constant is per site, and is to be multiplied by both coverages. The adsorbate's atoms vibrate harmonically on a rigid slab, with imaginary modes and those under 50 cm⁻¹ raised to that, which understates the entropy of what is loosely bound.", "°C": [200, 300, 400], "forward": {"rev-vdW-DF2_zero_point_change_to_the_top_eV": -0.03, "rev-vdW-DF2_prefactor_over_the_top_at_300_°C_per_s": "2.0e+13", "log10_rate_constant_per_s": {"rev-vdW-DF2": [10.0, 10.6, 11.1], "r²SCAN+rVV10": [11.2, 11.6, 11.9], "optB88-vdW": [9.3, 10.1, 10.6], "RPBE": [11.2, 11.6, 11.9], "range": [1.9, 1.5, 1.3], "range_without_RPBE": [1.9, 1.5, 1.3]}}, "backward": {"rev-vdW-DF2_zero_point_change_to_the_top_eV": -0.04, "rev-vdW-DF2_prefactor_over_the_top_at_300_°C_per_s": "4.7e+12", "log10_rate_constant_per_s": {"rev-vdW-DF2": [12.4, 12.5, 12.5], "r²SCAN+rVV10": [12.0, 12.1, 12.2], "optB88-vdW": [12.2, 12.3, 12.4], "RPBE": [11.6, 11.8, 11.9], "range": [0.8, 0.7, 0.6], "range_without_RPBE": [0.4, 0.4, 0.3]}}}, "in_rev-vdW-DF2": {"apart": {"SiBr*": "Si to 1 Si and 2 Ti; Br to 1 Ti", "H*": "H to 2 Ti", "HBr*": "Br to 1 Ti", "Si*": "Si to 3 Si and 2 Ti"}, "along_the_path": {"before": {"eV_against_the_top_on_the_structures_mesh": -1.07, "parting_Si1–Br2_Å": 2.56, "forming_Br2–H3_Å": 2.91, "bonded": "Si to 3 Si and 2 Ti; Br to 1 Ti; H to 1 Si and 1 Ti"}, "top": {"eV_against_the_top_on_the_structures_mesh": 0.0, "parting_Si1–Br2_Å": 3.71, "forming_Br2–H3_Å": 1.49, "bonded": "Si to 3 Si and 2 Ti; Br to 1 Ti"}, "after": {"eV_against_the_top_on_the_structures_mesh": -0.02, "parting_Si1–Br2_Å": 3.42, "forming_Br2–H3_Å": 1.46, "bonded": "Si to 3 Si and 2 Ti; Br to 1 Ti"}}, "at_the_top": {"bonds_to_the_slab_Å": {"Si1–Si(s)": [2.4, 2.46, 2.56], "Si1–Ti(s)": [2.77, 2.92], "Br2–Ti(s)": [2.76]}, "own_bonds_Å": {"Br2–H3": 1.49}, "bader_charge_e": -0.27, "bader_charges_e": {"Si1": -0.21, "Br2": -0.2, "H3": 0.14}, "work_function_eV": {"clean": 4.38, "with_it": 4.53}, "d_band_centre_of_the_bonded_atoms_when_clean_eV": 0.95, "largest_move_of_a_slab_atom_Å": 0.11, "wavenumbers_cm-1": "240i 35 58 92 184 215 221 282 1942", "structure_Å": "Si1 0.00 0.00 1.26; Br2 2.95 1.81 2.60; H3 3.97 2.62 1.90; Si(s) 1.04 -1.02 -0.65; Si(s) -1.78 0.22 -0.57; Si(s) -0.14 2.09 -0.01; Ti(s) 2.45 0.98 0.01; Ti(s) -1.14 -2.16 -0.03"}}, "notes_on_the_results": {"doubts": ["The minimum just before the top, with the reactants side by side, lies 0.73 eV below them apart, so the barrier from there is that much higher."]}, "run_times": ["a search for a fragment's poses with the learned potential PET-MAD (74 atoms): 199 s on 16 vCPUs (Intel Xeon).", "a search for a step's saddles with the learned potential PET-MAD (75 atoms): 1,700 s on 16 vCPUs (AMD EPYC).", "rev-vdW-DF2 search for a saddle and its ends in our DFT code, with the learned potential PET-MAD choosing the steps (75 atoms): 808 s on 16 vCPUs (AMD EPYC).", "rev-vdW-DF2 relaxation of a slab in our DFT code (72 atoms): 31 s on 16 vCPUs (AMD EPYC).", "rev-vdW-DF2 single point on a slab in our DFT code, with a search for lower electronic states, 3 runs (72 to 75 atoms): 82 to 1,055 s each on 16 vCPUs (AMD EPYC, Intel Xeon).", "r²SCAN+rVV10 single point on a slab in our DFT code, with a search for lower electronic states, 2 runs (72 to 75 atoms): 98 to 293 s each on 16 vCPUs (AMD EPYC, Intel Xeon).", "optB88-vdW single point on a slab in our DFT code, with a search for lower electronic states, 2 runs (72 to 75 atoms): 31 to 39 s each on 16 vCPUs (AMD EPYC).", "RPBE single point on a slab in our DFT code, with a search for lower electronic states, 2 runs (72 to 75 atoms): 22 to 40 s each on 16 vCPUs (AMD EPYC).", "rev-vdW-DF2 force constants of an adsorbate by finite differences in our DFT code (75 atoms): 453 s on 16 vCPUs (Intel Xeon)."]}